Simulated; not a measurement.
{"formula": "KHf2S4", "space_group": "P2/m", "property": "plasma frequency and Fermi velocity", "method": {"name": "r²SCAN+rVV10", "program": "The DFT code and BoltzTraP2 26.3.1", "known_error": "In our tests on 28 metals, its plasma frequencies missed the measured ones by 13% in the median and were mostly too high, most of all in the magnets Fe and FeSn, at 1.7 and 2.6 times the measured."}, "notes": ["BoltzTraP2 interpolated the bands from 865 irreducible k-points. The sums over the Fermi surface are at 300 K, without spin–orbit coupling. The plasma frequency is Drude's, unscreened. All electrons are taken to have one mean free path λ, which isn't calculated. Correlations that make electrons heavier are left out."], "values": {"plasma_frequency_eV": 3.04, "rms_fermi_velocity_1e5_m_per_s": 5.28, "resistivity_times_mean_free_path_1e-16_ohm_m2": 28.7, "lowest_plasma_frequency_eV": 0.62, "highest_plasma_frequency_eV": 3.75, "resistivity_times_mean_free_path_along_best_axis_1e-16_ohm_m2": 18.5, "resistivity_times_mean_free_path_along_worst_axis_1e-16_ohm_m2": 601}, "structure": {"cell": {"a": 6.224, "b": 3.64, "c": 7.878, "beta": 105.61}, "sites": [["K", "1a", 0, 0, 0], ["Hf", "1f", 0, 0.5, 0.5], ["Hf", "1g", 0.5, 0, 0.5], ["S", "2m", 0.2336, 0, 0.6945], ["S", "2n", 0.2694, 0.5, 0.3043]], "relaxed_in": "r²SCAN+rVV10", "starting_structure": "a calculated one, made by putting other elements into a structure from the Materials Project or the Crystallography Open Database and relaxing it with the learned potential PET-OMat"}, "ground_state": {"method": "r²SCAN+rVV10", "program": "dft", "energy_above_hull_meV_per_atom": 0, "magnetic_order": "none"}, "notes_on_the_results": {"notes": ["The plasma frequency is 3.75 eV along b, 3.64 along a and 0.62 normal to the ab plane, with a root mean square of 3.04. On their own k-mesh, these sums have 0.31 states per eV and atom at the Fermi level.", "The resistivity times λ is 18.5 × 10⁻¹⁶ Ω m² along b, 20.5 along a and 601 normal to the ab plane, with a harmonic mean of 28.7."]}, "run_times": {"this_property": ["r²SCAN+rVV10 single point with band energies, 5 runs (7 atoms, 270 k-points): from 10 s (bands at 124 k-points) to 57 s (bands at 865 k-points) on 16 vCPUs (Intel Xeon), summing to 1.9 min.", "BoltzTraP2, band interpolation and Boltzmann transport, 3 runs (7 atoms, 2 bands): from 3 s (124 irreducible k-points) to 4 s (865 irreducible k-points) on 4 vCPUs, summing to 11 s.", "Together these used 31 vCPU-minutes."]}}